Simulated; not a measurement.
{"material": "amorphous Ge₂₄Te₇₆", "nominal_atomic_percent": {"Ge": 24.0, "Te": 76.0}, "how_its_cells_were_made": "A learned potential (a NEP) cooled 6 melts of about 100 atoms (starting temperature 1200 K) at 0.7 K/ps, under 0.3 GPa, and another, PET-MAD, annealed them. VASP, in r²SCAN+rVV10 without spin, then relaxed each glass's atoms and volume at 0 K. The melts were cooled under a load, which was chosen to bring six trial glasses near their measured densities. So fast a quench leaves more disorder than a real glass has, and the composition may really crystallise or unmix.", "cell": "Number 5 of 6. One cell's values scatter about the glass's.", "atoms_in_the_cell": {"Ge": 24, "Te": 76}, "structure": {"method": "A learned potential's quench, last relaxed in r²SCAN+rVV10 by our DFT code.", "cubic_cell_side_angstrom": 15.173, "positions_angstrom": {"Ge": [[14.28, 8.97, 5.72], [1.51, 11.08, 6.37], [10.35, 9.4, 6.8], [6.14, 9.71, 2.19], [8.32, 8.6, 10.47], [4.22, 3.64, 2.57], [8.83, 12.78, 8.26], [8.72, 14.64, 4.9], [0.28, 15.11, 10.72], [13.37, 3.66, 3.78], [4.82, 6.76, 4.48], [6.03, 11.5, 10.44], [10.76, 2.13, 6.6], [0.66, 14.31, 0.56], [2.27, 4.85, 6.68], [3.39, 3.28, 8.23], [8.11, 3.09, 12.46], [6.9, 14.68, 11.81], [6.34, 5.59, 10.04], [4.17, 7.27, 15.13], [11.97, 5.99, 6.68], [3.21, 14.06, 9.34], [12.22, 7.48, 3.0], [5.95, 13.52, 2.19]], "Te": [[0.37, 13.42, 6.16], [7.64, 5.04, 2.77], [7.12, 5.48, 12.62], [0.28, 3.72, 0.53], [13.22, 7.25, 14.21], [6.35, 3.47, 0.87], [11.58, 3.95, 8.27], [9.08, 2.29, 10.21], [3.48, 10.81, 9.73], [11.86, 13.99, 14.69], [3.18, 7.25, 6.43], [14.1, 3.6, 11.67], [10.66, 3.06, 4.13], [12.11, 10.01, 4.71], [8.07, 12.27, 5.71], [2.78, 0.86, 7.3], [5.9, 3.32, 8.83], [9.78, 14.99, 1.08], [2.56, 0.39, 1.97], [6.26, 12.62, 13.31], [1.77, 12.96, 13.78], [10.35, 8.18, 12.11], [3.75, 5.33, 13.38], [2.71, 0.68, 11.32], [1.07, 9.7, 4.17], [0.32, 5.4, 8.34], [8.38, 1.12, 6.93], [1.56, 3.72, 4.47], [11.86, 11.75, 10.58], [8.59, 6.43, 9.02], [7.81, 11.71, 1.87], [3.23, 6.36, 2.32], [5.98, 1.67, 12.92], [4.83, 0.56, 5.27], [0.05, 13.16, 8.95], [4.68, 7.62, 9.7], [10.01, 8.47, 1.69], [6.04, 8.7, 11.86], [14.61, 13.11, 12.31], [6.64, 8.61, 4.51], [5.89, 4.45, 4.98], [14.62, 1.98, 5.71], [11.59, 4.59, 12.36], [14.25, 6.37, 5.39], [6.0, 14.19, 9.39], [4.12, 13.0, 3.99], [2.8, 2.58, 0.18], [9.94, 10.08, 14.08], [2.8, 9.42, 14.37], [13.06, 11.3, 0.63], [14.1, 9.01, 12.22], [14.22, 8.65, 1.31], [1.9, 4.0, 10.26], [7.6, 10.29, 8.46], [14.8, 12.67, 2.29], [9.5, 15.01, 11.49], [0.06, 9.63, 8.04], [11.95, 7.9, 8.42], [6.64, 8.09, 0.18], [0.98, 5.81, 13.79], [9.4, 11.94, 11.87], [12.37, 0.11, 6.57], [10.04, 5.78, 4.93], [13.88, 0.86, 14.96], [10.15, 2.97, 14.15], [4.63, 14.14, 15.14], [12.19, 5.07, 1.3], [1.59, 8.28, 12.02], [13.63, 1.56, 9.84], [9.65, 5.91, 0.48], [14.19, 1.25, 2.94], [11.38, 11.72, 7.83], [7.13, 0.54, 3.08], [4.04, 11.39, 7.08], [3.73, 10.6, 2.09], [11.11, 14.96, 3.75]]}}, "density": {"method": "The volume that VASP's r²SCAN+rVV10 gave after the learned potential's quench.", "known_error": "It was about 4% under the measured density in 32 chalcogenide glasses and films.", "g_per_cm3": 5.44}, "thermal_conductivity": {"method": "Calculated by the harmonic theory of Allen and Feldman, in r²SCAN+rVV10 without spin, by our plane-wave PAW DFT code. That relaxed the cell's atoms again at its volume, to 0.003 eV/Å, and found its force constants by perturbation theory, at 300 eV and Γ. They were interpolated to 4×4×4 wavevectors, with the long-ranged forces of the Born charges. A mode's diffusivity sums its couplings to the others by the heat flux, and we gave that sum's delta function a Gaussian's standard deviation of 0.27 meV, which is four spacings of the lower half of the modes. The modes have Bose–Einstein statistics, and the structure is frozen at every temperature. Anharmonicity, the long free paths of sound waves, any electrons' heat and a film's interfaces are left out.", "known_error": "It usually reads low, and it failed its check on changes. For about 35 chalcogenide glasses and films at room temperature, it gave a median of about 0.75 of the measured value, and 0.6 to 1.15 for eight in ten. Most bulk selenides read about 0.7, as did Ge₂Sb₂Te₅, the best-measured film, while one laboratory's films and two Te-rich glasses mostly read high. It followed the changes among bulk Ge–Ga–Se glasses, but among like tellurides it did worse than assuming none. Other temperatures are unchecked, and many such glasses soften or crystallise below 600 K.", "at_300_k_w_per_m_k": 0.135, "along_x_y_and_z_at_300_k_w_per_m_k": [0.131, 0.155, 0.118], "by_temperature_w_per_m_k": {"100 K": 0.127, "150 K": 0.132, "200 K": 0.133, "250 K": 0.134, "300 K": 0.135, "400 K": 0.135, "500 K": 0.135, "600 K": 0.136}}, "dielectric_response": {"method": "Perturbation theory in r²SCAN+rVV10 by our DFT code, on one shifted k-point, with the ions' part from the harmonic modes at Γ. One soft mode can dominate that part in a cell.", "known_error": "These weren't checked against measurements, and defect levels in a quenched cell's gap can inflate them. In 99 chalcogenide cells the electronic constant was a median 6% above that of a method in VASP, and the static one 9%. In this cell, the program warned that the k-points may be too few for this response.", "electronic_dielectric_constant": 16.8, "static_dielectric_constant": 31.5, "mean_born_charges_e": {"Ge": 2.25, "Te": -0.71}}, "run_times": ["r²SCAN+rVV10 relaxation, perturbation theory with a field and Allen–Feldman sums in our DFT code (100 atoms): 2,388 s on 16 vCPUs (AMD EPYC)."]}